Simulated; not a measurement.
{"step": "HCO* → CO* + H*", "face": "β-Mo₂N(001)", "about": "Part of a network of reactions for the thermal atomic layer deposition of Mo2N on itself. The slab was cut from the crystal at rev-vdW-DF2's lattice (a = 4.244, c = 7.987 Å), and is 10.3 Å thick, with its lowest 67% of atoms held and Mo and N outermost. In rev-vdW-DF2 it had the lowest surface energy of 12 endings with the film's own formula, of 8 low-index faces that aren't polar, each in its smallest cell. In rev-vdW-DF2's tests of this slab with Cl, CO and an adatom, a finer k-mesh than the energies' moved an energy of adsorption by up to 0.03 eV (1.3%), a wider cell (where the site was the same) by 0.01 eV (0.4%), and more held layers by 0.01 eV (0.6%), where the percentages are of those energies' mean size. In rev-vdW-DF2 3.5% of the bulk crystal's phonon modes are imaginary, down to 125i cm⁻¹, so it may distort, though this slab didn't. By that functional's static energies this ending would take up more N wherever the film is stable, so a lone fragment here binds to a face that would probably be partly covered. Vibrations are taken on a rigid slab, so by the reduced mass the stretch of a bond to one of its N, other than H's, can be a quarter or more too low. The film is taken to be this form of the crystal, though it may grow in another, or be amorphous.", "method": "Plane-wave PAW DFT in our DFT code. rev-vdW-DF2 made the structures and vibrations, from starts that learned potentials proposed, and r²SCAN+rVV10, optB88-vdW and RPBE are single points on those structures. optB88-vdW is close kin to rev-vdW-DF2, so their agreement shows little, and RPBE has no dispersion, so it binds large fragments too weakly. A star marks what is adsorbed. Each fragment is alone in its cell on a clean face, where a film that grows is crowded and rough. Energies are electronic, with no zero-point energy unless they say so. The slab is Mo72N36, with its lowest 72 atoms held, in a cell of 1.08 nm² by 25 Å, with a dipole correction. Its k-mesh is 2×2 shifted for structures and 3×3 shifted for energies, which are extrapolated from a Gaussian smearing of 0.2 eV. Each energy had a search for lower electronic states. rev-vdW-DF2's also tested for a magnet, and the other methods have spin only where it found one. Wavenumbers are with the slab held still, so by the reduced mass the stretch of a bond to one of its atoms is too low, by up to about half where that atom is much the lighter. Reactants and products are each at their lowest found, and apart, from runs that aren't among those timed here. Atoms count as bonded within 1.22 times the sum of their covalent radii plus 0.1 Å, and hollows of different stacking aren't told apart.", "search": "The learned potential PET-MAD began 18 scans and 40 guesses with the bonds half made, and refined the lowest, which it also tried at 24 other places. Another learned potential climbed from 32 copies of the lowest tops. DFT tried 2 of the lowest paths, and a lower one may exist. Moves between sites and conformers are taken to be faster than the step. One calculator jumped between all these structures, which is the likely cause of any warning on its trajectory's energy.", "known_errors": ["Against 15 barriers of small molecules on Ru, Rh, Ir and NiAl, derived from measurements (three are those of functionals that match molecular beams, one of them RPBE), the mean absolute error was 0.41 eV (46% of the mean size) in rev-vdW-DF2, 0.50 (55%) in r²SCAN+rVV10, 0.35 (39%) in optB88-vdW and 0.16 (18%) in RPBE. On average rev-vdW-DF2 put the 7 from the gas 0.56 eV (77%) too low, the 5 splittings on the surface 0.29 eV (31%) too low and the 3 recombinations 0.28 eV (22%) too high. In rev-vdW-DF2, 29 differences between them of over 0.2 eV (0.87 on average) were 58% off, and 86% had the right sign. So rev-vdW-DF2 missed our pass mark (0.2 eV and 25%, with differences under 50% off and 85% right in sign). RPBE met it. Trends between faces are barely tested. No measured case had a halogen, a precursor or a large ligand, or was on Mo or a silicide.", "A random 162 steps were searched again on PET-MAD alone, about three times as hard and from another seed. In rev-vdW-DF2 its top was over 0.1 eV lower (about 14% of a typical barrier) in 24, and that much higher in 11. Only 10 of the lower ones were converged saddles that lead to the products, and those were at most 0.5 eV lower.", "As a test of the program alone, VASP made r²SCAN+rVV10 single points on the same structures for 1099 steps of smaller fragments without spin. Its barriers differed from our DFT code's by a mean 0.004 eV (0.6% of their mean size), and by at most 0.03."], "outcome": "The top is a saddle that was converged on DFT's forces, with a negative curvature along its mode. DFT relaxations from its two sides gave the structures before and after it. Those could stop at 0.05 eV/Å, so either may be a shelf and no true minimum.", "top_above_the_reactants_eV": {"rev-vdW-DF2": 0.35, "r²SCAN+rVV10": 0.33, "optB88-vdW": 0.41, "RPBE": 0.34, "range": "0.08 eV, 22% of their mean size (0.08 eV without RPBE)"}, "reaction_energy_eV": {"rev-vdW-DF2": -0.16, "r²SCAN+rVV10": -0.1, "optB88-vdW": -0.07, "RPBE": -0.23, "range": "0.16 eV, 114% of their mean size (0.09 eV without RPBE)", "signs": "agree"}, "rates": {"about": "By transition-state theory, at kT/h over the highest in free energy of the top and the two sides, with no tunnelling, diffusion or count of equivalent paths. Where two fragments meet, a constant is per site, and is to be multiplied by both coverages. The adsorbate's atoms vibrate harmonically on a rigid slab, with imaginary modes and those under 50 cm⁻¹ raised to that, which understates the entropy of what is loosely bound.", "°C": [200, 300, 400], "forward": {"rev-vdW-DF2_zero_point_change_to_the_top_eV": -0.11, "rev-vdW-DF2_prefactor_over_the_top_at_300_°C_per_s": "1.1e+13", "log10_rate_constant_per_s": {"rev-vdW-DF2": [10.5, 11.0, 11.3], "r²SCAN+rVV10": [10.7, 11.2, 11.5], "optB88-vdW": [9.8, 10.4, 10.8], "RPBE": [10.5, 11.0, 11.4], "range": [0.9, 0.8, 0.7], "range_without_RPBE": [0.9, 0.8, 0.7]}}, "backward": {"rev-vdW-DF2_zero_point_change_to_the_top_eV": 0.04, "rev-vdW-DF2_prefactor_over_the_top_at_300_°C_per_s": "3.4e+12", "log10_rate_constant_per_s": {"rev-vdW-DF2": [6.7, 7.7, 8.4], "r²SCAN+rVV10": [7.6, 8.5, 9.1], "optB88-vdW": [7.0, 8.0, 8.7], "RPBE": [6.0, 7.1, 7.9], "range": [1.6, 1.4, 1.2], "range_without_RPBE": [0.9, 0.8, 0.7]}}}, "in_rev-vdW-DF2": {"apart": {"HCO*": "C to 2 Mo; O to 2 Mo", "CO*": "C to 4 Mo; O to 1 Mo", "H*": "H to 4 Mo"}, "along_the_path": {"before": {"eV_against_the_top_on_the_structures_mesh": -0.36, "parting_C1–H2_Å": 1.11, "bonded": "C to 2 Mo; O to 2 Mo"}, "top": {"eV_against_the_top_on_the_structures_mesh": 0.0, "parting_C1–H2_Å": 1.54, "bonded": "C to 4 Mo; H to 1 Mo; O to 2 Mo"}, "after": {"eV_against_the_top_on_the_structures_mesh": -0.35, "parting_C1–H2_Å": 2.5, "bonded": "C to 4 Mo; H to 1 Mo; O to 2 Mo"}}, "at_the_top": {"bonds_to_the_slab_Å": {"C1–Mo(s)": [2.1, 2.15, 2.44, 2.61], "H2–Mo(s)": [1.79], "O3–Mo(s)": [2.22, 2.46]}, "own_bonds_Å": {"C1–O3": 1.31}, "bader_charge_e": -1.15, "bader_charges_e": {"C1": 0.11, "H2": -0.15, "O3": -1.1}, "work_function_eV": {"clean": 4.15, "with_it": 4.38}, "d_band_centre_of_the_bonded_atoms_when_clean_eV": -0.3, "largest_move_of_a_slab_atom_Å": 0.13, "wavenumbers_cm-1": "677i 196 285 324 426 508 785 1214 1634", "structure_Å": "C1 0.00 0.00 0.83; H2 -0.93 -1.04 1.48; O3 1.14 -0.04 1.47; Mo(s) 1.78 1.52 -0.32; Mo(s) -1.17 -1.36 -0.27; Mo(s) -1.09 1.51 -0.23; Mo(s) 1.76 -1.31 -0.24"}}, "run_times": ["a search for a fragment's poses with the learned potential PET-MAD (111 atoms): 432 s on 16 vCPUs (Intel Xeon).", "a search for a step's saddles with the learned potential PET-MAD (111 atoms): 1,200 s on 16 vCPUs (AMD EPYC).", "rev-vdW-DF2 search for a saddle and its ends in our DFT code, with the learned potential PET-MAD choosing the steps (111 atoms): 764 s on 16 vCPUs (AMD EPYC).", "rev-vdW-DF2 relaxation of a slab in our DFT code (108 atoms): 56 s on 16 vCPUs (AMD EPYC).", "rev-vdW-DF2 single point on a slab in our DFT code, with a search for lower electronic states, 3 runs (108 to 111 atoms): 35 to 488 s each on 16 vCPUs (AMD EPYC, Intel Xeon).", "r²SCAN+rVV10 single point on a slab in our DFT code, with a search for lower electronic states, 2 runs (108 to 111 atoms): 332 to 347 s each on 16 vCPUs (AMD EPYC, Intel Xeon).", "optB88-vdW single point on a slab in our DFT code, with a search for lower electronic states, 2 runs (108 to 111 atoms): 77 to 247 s each on 16 vCPUs (AMD EPYC, Intel Xeon).", "RPBE single point on a slab in our DFT code, with a search for lower electronic states, 2 runs (108 to 111 atoms): 71 to 180 s each on 16 vCPUs (AMD EPYC, Intel Xeon).", "searches for saddles and their ends with a learned potential, and not DFT (111 atoms): 20 s on one shared H100.", "rev-vdW-DF2 force constants of an adsorbate by finite differences in our DFT code (111 atoms): 597 s on 16 vCPUs (Intel Xeon)."]}